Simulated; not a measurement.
{"formula": "Ca3Ni3PdO8", "space_group": "R-3m", "property": "band gap and magnetic moments under pressure", "method": {"name": "r²SCAN+U (U = 2.4 eV on Ni), from cells of slightly less and more volume with the shape and atoms relaxed, at 0 K", "program": "dft", "known_error": "In our tests of r²SCAN on nine mostly stiff crystals without moments, the gap's dE/d ln V was on average 1.0 eV from the measured one and its dE/dP 7 meV per GPa, though a soft crystal's error per GPa can be many times that, and those tests say nothing of a magnet's slopes."}, "notes": ["The remaining notes are on the crystal's structure and ground state.", "In our tests on oxides of divalent Mn or Ni, the gap in r²SCAN with a U was mostly too narrow, by up to 1.8 eV.", "r²SCAN+U can choose the wrong magnetic order, or give one to a crystal that really has none."], "structure": {"cell": {"a": 6.257, "c": 15.488}, "sites": [["Ca", "9d", 0.5, 0, 0.5], ["Ni", "9e", 0.5, 0, 0], ["Pd", "3a", 0, 0, 0], ["O", "6c", 0, 0, 0.2584], ["O", "18h", 0.1598, 0.8402, 0.0687]], "relaxed_in": "r²SCAN+U (U = 2.4 eV on Ni)", "starting_structure": "a calculated one from the Alexandria database"}, "values": {"gap_slope_with_pressure_meV_per_GPa": -15.1, "gap_slope_with_log_volume_eV": 2.14, "least_direct_gap_slope_with_log_volume_eV": 1.88, "log_moment_slope_with_log_volume": -0.01, "hydrostatic_bulk_modulus_GPa": 142}, "ground_state": {"method": "r²SCAN+U", "program": "dft", "energy_above_hull_meV_per_atom": 40, "band_gap_eV": 1.72, "magnetic_order": "antiferromagnetic"}, "notes_on_the_results": {"notes": ["With 2% less and more volume (steps of 0.02 in ln V), and the shape and atoms relaxed, in the same magnetic order, the pressure changes by +2.96 and −2.71 GPa, which is a bulk modulus of 142 GPa. Each 1% of volume changes a by 0.32% and c by 0.36%.", "The r²SCAN+U gap changes by −45 meV when squeezed and by +41 meV when stretched, so dE/d ln V is 2.14 eV and dE/dP is −15.1 meV per GPa.", "The least direct gap changes by −40 meV when squeezed and by +35 meV when stretched, so its dE/d ln V is 1.88 eV and its dE/dP is −13.2 meV per GPa.", "The integral of the spin density's size, which is 0.41 μB per atom, changes by +0.01% when squeezed and by −0.01% when stretched, so d ln m/d ln V is −0.01."]}, "run_times": {"this_property": ["r²SCAN+U relaxation in a fixed cell, 5 runs (30 atoms, 108 k-points, spin-polarised): from 14 s (1 step) to 28 s (4 steps) on 16 vCPUs (AMD EPYC), summing to 96 s.", "r²SCAN+U single point with band energies, 3 runs (30 atoms, 108 k-points, bands at 21 k-points, spin-polarised): 20 to 23 s each on 16 vCPUs (AMD EPYC), summing to 64 s.", "Together these used 43 vCPU-minutes."]}}